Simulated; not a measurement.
{"formula": "InAlBi2", "space_group": "I-42d", "property": "surface energy and work function", "of": {"face": "(0 0 1)", "terminations": ["half a plane of InAl, with 2 Bi at 1.63 Å beneath it as cut", "half a plane of InAl, with 2 Bi at 1.63 Å beneath it as cut"]}, "method": {"name": "r²SCAN+rVV10 on a slab", "program": "dft", "known_error": "In our r²SCAN tests, work functions were 0.2 eV too low on average and up to 0.7 (37 faces of 16 crystals), and five elements' mean surface energies within 21% of measurement; compounds' are untested."}, "notes": ["The surface stress is rough: in our test on one face of a metal, it went from 0.8 to 1.9 N/m with the mesh and the thickness.", "The cut leaves half of one plane on each side, and a face that ends in a whole plane can have very different values.", "The cut breaks 4.7 Al–Bi (2.75 Å) and 4.7 In–Bi (2.90 Å) bonds per nm², for the two new faces together.", "The slab's two sides end in the same planes, but their atoms may lie differently, so its energy and stress are their means, and any pair of numbers has one for each.", "The slab is bare and stoichiometric. A learned potential (PET-OMat) chose its cut and starting positions, from which r²SCAN+rVV10 relaxed it, with its middle held. A reconstruction may have been missed, and no other thickness was tried.", "The values leave out spin–orbit coupling."], "caution": "Some of these results are doubtful; see the notes after them.", "values": {"mean_surface_energy_J_per_m2": 0.67, "work_function_eV": null, "mean_tensile_surface_stress_averaged_over_directions_N_per_m": 0.9, "outer_atoms_move_out_from_slab_middle_A": [{"In": -0.52, "Al": -2.56}, {"In": -0.72, "Al": -2.36}]}, "structure": {"cell": {"a": 6.528, "c": 13.021}, "sites": [["In", "4a", 0, 0, 0], ["Al", "4b", 0, 0, 0.5], ["Bi", "8d", 0.2706, 0.25, 0.125]], "relaxed_in": "r²SCAN+rVV10", "starting_structure": "a calculated one from the Alexandria database", "slab": {"atoms": 32, "thickness_A": 13.0, "surface_cell": {"a": 6.53, "b": 13.06, "gamma": 90.0}}}, "ground_state": {"method": "r²SCAN+rVV10", "program": "dft", "energy_above_hull_meV_per_atom": 13, "magnetic_order": "none"}, "notes_on_the_results": {"notes": ["The crystal has next to no gap, but the slab has one of 0.44 eV, and its Fermi level is taken at the middle of that. So its levels are unreliable, and aren't given as values.", "Relaxing forms new Al–Bi bonds of 2.94 Å in place of severed ones.", "It moves In atoms by up to 2.7 Å, so the values are of a face that has rearranged, and may no longer end as it was cut.", "Another cut of this face gives 0.7 J/m², as the mean of its two sides.", "Another cut of this face gives 0.69 J/m².", "The remaining notes are on the crystal's structure and ground state.", "The ground state's bands, in r²SCAN+rVV10, touch or overlap only slightly, and that functional can close a real gap."]}, "run_times": {"this_property": ["The learned potential PET-OMat, first guess at the structure, which DFT may not use (8 atoms): 8 s on 4 vCPUs (Intel Xeon).", "The learned potential PET-OMat, screening and relaxations of candidate slabs, 4 runs (at most 112 atoms): from 44 s (1 face) to 3.7 min (13 faces) on 16 vCPUs, summing to 7.3 min.", "r²SCAN+rVV10 relaxation in a fixed cell, 5 runs (cell with vacuum): from 37 s (32 atoms, 18 k-points, 5 steps) to 4.7 min (32 atoms, 16 k-points, 17 steps) on 16 vCPUs, summing to 12 min.", "r²SCAN+rVV10 single point, 3 runs: from 76 s (8 atoms, 735 k-points) to 6.0 min (16 atoms, 432 k-points) on 4 vCPUs, summing to 9.3 min.", "r²SCAN+rVV10 single point, 6 runs: from 57 s (16 atoms, 360 k-points) to 6.0 min (48 atoms, 36 k-points, cell with vacuum) on 16 vCPUs (Intel Xeon), summing to 15 min.", "r²SCAN+rVV10 single point with band energies (24 atoms, 49 k-points, bands at 20 k-points, cell with vacuum): 2.8 min on 4 vCPUs (AMD EPYC 9R45).", "r²SCAN+rVV10 single point with band energies, 3 runs (cell with vacuum): from 80 s (32 atoms, 45 k-points, bands at 14 k-points) to 3.2 min (48 atoms, 36 k-points, bands at 14 k-points) on 16 vCPUs, summing to 6.0 min.", "Together these used 12 vCPU-hours.", "These runs were for 5 cuts of its faces together."]}}